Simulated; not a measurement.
{"formula": "FeAs4", "space_group": "C222_1", "property": "point defect", "of": {"defect": "N on As's site", "site": ["As", "8c", 0.2189, 0.4772, 0.7022]}, "method": {"name": "r²SCAN supercell at one k-point, searched from several starting structures in PBEsol, corrected for its size, and set against HSE06's band edges", "program": "VASP 6.6.1, with our DFT code for the band edges and the permittivity, and pydefect 0.10.1 for the correction"}, "notes": ["N₂ is taken as no richer than at 1000 K and 1 bar, and all else is at 0 K.", "The remaining notes are on the crystal's structure and ground state.", "r²SCAN puts the magnetic metals Cr, Fe and Co too low in energy beside many of their compounds, so one that has been made can seem unstable, most of all where that element is among its competing phases."], "caution": "Some of these results are doubtful; see the notes after them.", "values": {"host_band_gap_eV": 1.5, "stable_charges": [1, 0, -1], "transition_levels": [{"charges": "+1/0", "above_valence_band_eV": 0.73, "below_conduction_band_eV": 0.77}, {"charges": "0/-1", "above_valence_band_eV": 1.07, "below_conduction_band_eV": 0.42}], "formation_energy_with_fermi_level_at_valence_band_top_eV": {"+1": 2.29, "0": 3.02, "-1": 4.09, "-2": 6.21}, "formation_energy_with_fermi_level_in_mid_gap_eV": 3.02, "growth_for_these_energies": {"favours_the_defect": "most", "chemical_potentials_from_elements_at_0_K_eV": {"N": -1.03, "As": 0.0}, "in_equilibrium_with": ["the phases into which the crystal would decompose, in its place", "elemental As", "N₂ gas at 1000 K and 1 bar"]}, "unpaired_electrons": {"+1": 1, "0": 0, "-1": 1}, "capture_of_a_carrier": {"charge_before": 1, "captures": "electron", "zero_phonon_line_eV": 0.77, "relaxation_energy_eV": 0.17, "mean_phonon_energy_meV": 25, "huang_rhys_factor": 6.7, "classical_barrier_to_nonradiative_capture_eV": 0.52, "emission_peak_if_radiative_eV": 0.6, "emission_width_at_300_K_eV": 0.23}}, "structure": {"cell": {"a": 5.389, "b": 10.97, "c": 5.931}, "sites": [["Fe", "4b", 0, 0.1787, 0.25], ["As", "8c", 0.1815, 0.1881, 0.6242], ["As", "8c", 0.2189, 0.4772, 0.7022]], "relaxed_in": "r²SCAN", "starting_structure": "a calculated one from the Alexandria database"}, "ground_state": {"method": "r²SCAN", "program": "our DFT code", "energy_above_hull_meV_per_atom": 30, "magnetic_order": "none"}, "notes_on_the_results": {"notes": ["Charges from +2 to −2 were calculated, in a supercell of 60 atoms whose images lie 11.0 Å apart. There, at one mean-value k-point, away from Γ, VASP relaxed 16 defect structures with PBEsol, and then, with r²SCAN, the best at each charge that the defect held. A relaxation stops, often at its first step in the second functional, once it is predicted to gain under 4 meV more in the first or 8 meV in the second, and that gain is counted. One that runs out of steps may have up to 50 meV left. The size correction (after Kumagai and Oba) uses a static permittivity of 28 to 33 by axis. Of two sites it is on the one that is lowest at a charge of 0, by 0.84 eV in PBEsol. Its other charges were started only there, and on another site its levels may differ.", "Aligned by the mean electrostatic potential, HSE06's valence-band top lies 0.58 eV below r²SCAN's, and its conduction-band bottom 0.36 eV above r²SCAN's, whose gap is 0.55 eV with the supercell's settings. Unless it is said below, a deep level stays put while those edges move, so its depth changes by that edge's shift.", "At a charge of 0, it has 2 As at 1.90 to 1.94 Å and 1 Fe at 2.22 Å, where As had 1 Fe at 2.30 Å and 3 As at 2.43 to 2.59 Å (of which 1 As is now 3.12 Å away), and lies 0.4 Å off the site. At a charge of −1, with one unpaired electron and 55% of the atoms' spin on two Fe, it has 2 As at 1.90 to 1.96 Å and 1 Fe at 2.18 Å, where As had 1 Fe at 2.30 Å and 3 As at 2.43 to 2.59 Å (of which 1 As is now 3.10 Å away), and lies 0.4 Å off the site. At a charge of +1, with one unpaired electron and 71% of the atoms' spin on one Fe, it has 2 As at 1.91 to 1.95 Å and 1 Fe at 2.10 Å, where As had 1 Fe at 2.30 Å and 3 As at 2.43 to 2.59 Å (of which 1 As is now 3.25 Å away), and lies 0.5 Å off the site.", "These energies put the crystal 30 meV per atom above its competing phases of other formulas, so it is taken as level with them, which narrows the chemical potentials' range or fixes them.", "At a charge of +1 the defect can capture an electron from the conduction-band bottom, which frees 0.77 eV. The atoms then move, by 1.6 amu^½ Å in mass-weighted distance, and give 0.17 eV to phonons, so the emission peaks at 0.60 eV. By the forces that set off that motion, the phonons' mean energy is 25 meV, and so the Huang–Rhys factor is 6.7. That makes the band 0.16 eV wide at half its height in the cold, and 0.23 eV at 300 K. The two states' parabolas cross 0.52 eV up, which is the classical barrier to capture without light. Any error in HSE06's gap passes into these energies. Stiff modes rule the phonons' mean energy, so the Huang–Rhys factor is a lower bound. In our tests in GaN, this method's emission peaks were 0.15 to 0.9 eV too low.", "At a charge of −2, where it isn't stable, the last carriers may be the band's own, which only so small a cell holds near the defect. An electron that might trap itself beside it wasn't sought. Only the nearest neighbours are listed, so longer bonds may be left out. HSE06 may make the gap of a non-magnetic compound of Fe far too wide, as it does pyrite's by over 1 eV, so levels may lie nearer one edge or both than is given. The edges' error also passes into the formation energies of charged states, and of those with a shallow or localised carrier.", "The remaining notes are on the crystal's structure and ground state.", "Another structure of this formula, one built by analogy with a form of FeP₄, in space group C2/c, lies 13 meV per atom below the crystal.", "At its size, the gap in r²SCAN is typically 20 to 40% too narrow, by our tests, and can be under half the real one."], "on_the_method": {"known_error": "This sort of defect wasn't checked systematically, but donors' levels deeper than 0.1 eV were 0.4 eV from measured ones on average, and anion vacancies' 0.6 eV; formation energies were 0.5 eV off for Schottky and Frenkel pairs, nearly all in halides, and a like calculation of neutral oxygen vacancies was 0.8 eV off."}}, "run_times": {"this_property": ["Our DFT code, r²SCAN single point (10 atoms, 72 k-points): 19 s on 4 vCPUs (Intel Xeon).", "Our DFT code, HSE06 single point with band energies (10 atoms, 90 k-points, bands at 10 k-points): 3.8 min on 16 vCPUs (Intel Xeon).", "Our DFT code, r²SCAN single point with band energies (10 atoms, 135 k-points, bands at 4 k-points): 19 s on 4 vCPUs (Intel Xeon).", "Our DFT code, r²SCAN DFPT Γ-point phonons, permittivity and Born charges with their ground state (10 atoms, 240 k-points, further k-points of its own for the field's response): 72 s on 16 vCPUs (Intel Xeon).", "pydefect, finite-size charge corrections, 16 runs: 1 to 3 s each on 4 vCPUs (AMD EPYC), summing to 40 s.", "Its runs, timed or not, include those on the perfect crystal, and any on an element, but not those behind its hull of competing phases."]}}